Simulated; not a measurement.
{"formula": "CuAg4S2", "space_group": "R-3m", "property": "Bader charges", "method": {"name": "r²SCAN, with Bader's analysis of the density", "program": "our DFT code", "known_error": "In our tests on over 100 crystals, our DFT code's and VASP's mean charges of an element differed by 0.01 e in the median, and by about 0.3 e at most, in perchlorates, where our DFT code's match a calculation with all the electrons."}, "notes": ["Sites are numbered by element in the order of the structure's list, and are given only where an element's atoms differ by 0.05 e or more.", "A Bader charge is not an oxidation state: in a salt it's usually smaller, and in an alloy it also counts how the atoms share the space.", "Our own script averages the atoms' charges, and gives any maximum of the density on a bond between two like atoms of a non-metal or metalloid to those atoms.", "Electrons between the atoms, as in an electride, count as an atom's unless the density has a maximum there."], "values": {"mean_charges_e": {"Cu": 0.37, "Ag": 0.26, "S": -0.71}, "charges_of_unlike_sites_e": {"Ag1": 0.39, "Ag2": 0.14}, "mean_basin_volumes_Å3": {"Cu": 11.4, "Ag": 18.0, "S": 22.2}}, "structure": {"cell": {"a": 4.518, "c": 21.7}, "sites": [["Cu", "3a", 0, 0, 0], ["Ag", "6c", 0, 0, 0.2357], ["Ag", "6c", 0, 0, 0.3677], ["S", "6c", 0, 0, 0.1038]], "relaxed_in": "r²SCAN", "starting_structure": "a calculated one from the Alexandria database"}, "ground_state": {"method": "r²SCAN", "program": "our DFT code", "energy_above_hull_meV_per_atom": 96, "magnetic_order": "none"}, "run_times": {"this_property": ["Our DFT code, r²SCAN single point with Bader charges (7 atoms, 864 k-points): 27 s on 4 vCPUs (Intel Xeon)."]}}